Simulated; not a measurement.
{"formula": "HfCrMn", "space_group": "Pm", "property": "electric field gradients and quadrupole couplings", "method": {"name": "r²SCAN", "program": "dft", "known_error": "In our tests on 74 crystals, none a known magnet or with a U, 83 quadrupole couplings lay typically 10% from the measured ones, but small ones can be far off, and in four salts with nearly degenerate d orbitals Fe's Mössbauer splittings were mostly 1.6 to 3 times too large."}, "notes": ["The gradients are for atoms at rest. Vzz is the tensor's principal value of largest size. A coupling is the size of eQVzz/h, for the isotope's tabulated quadrupole moment Q (Stone, IAEA, INDC(NDS)-0833, 2021). A site's number counts its element's sites in the structure's order.", "Spin–orbit coupling is left out, which can move the gradients at and beside Hf. In our tests it moved some heavy elements' by next to nothing, and Bi's in Bi₂Se₃ by over half.", "The gradients are those of the magnetic state, whose order, uneven filling of the orbitals or slight distortion can give a site a gradient or an asymmetry that the structure's symmetry forbids. Where it makes a site's atoms differ, the largest is given. An NQR line leaves out the hyperfine field of that order, which would split it.", "The remaining notes are on the crystal's structure and ground state.", "r²SCAN puts the magnetic metals Cr, Fe and Co too low in energy beside many of their compounds, so one that has been made can seem unstable, most of all where that element is among its competing phases.", "A non-collinear magnetic order, of which none was calculated, may be lower.", "r²SCAN can give a metal moments that are too large, or that the real one lacks, and can choose the wrong order.", "r²SCAN's large moments on Mn made several metals' volumes over 5% too large in our tests."], "caution": "Some of these results are doubtful; see the notes after them.", "structure": {"cell": {"a": 5.096, "b": 8.38, "c": 5.102, "beta": 118.74}, "sites": [["Hf", "2c", 0, 0.1861, 0], ["Hf", "2c", 0.335, 0.313, 0.6631], ["Cr", "1a", 0.4864, 0, 0.5191], ["Cr", "1a", 0.996, 0, 0.5083], ["Cr", "2c", 0.6693, 0.2517, 0.3296], ["Mn", "1a", 0.4941, 0, 0.0062], ["Mn", "1b", 0.3477, 0.5, 0.1516], ["Mn", "1b", 0.8485, 0.5, 0.6523], ["Mn", "1b", 0.8574, 0.5, 0.1409]], "relaxed_in": "r²SCAN", "starting_structure": "a guess, made by putting other elements into another crystal's structure, and relaxing or resizing it with learned potentials"}, "values": {"sites": {"Hf1": {"Vzz_1e21_V_per_m2": -4.76, "asymmetry": 0.8, "isotope": "177Hf", "quadrupole_coupling_size_MHz": 388, "highest_NQR_line_MHz": 77.3}, "Hf2": {"Vzz_1e21_V_per_m2": -6.28, "asymmetry": 0.4, "isotope": "177Hf", "quadrupole_coupling_size_MHz": 512, "highest_NQR_line_MHz": 108}, "Cr1": {"Vzz_1e21_V_per_m2": 0.36, "asymmetry": 0.74, "isotope": "53Cr", "quadrupole_coupling_size_MHz": 1.3, "highest_NQR_line_MHz": 0.706}, "Cr2": {"Vzz_1e21_V_per_m2": 1.01, "asymmetry": 0.43, "isotope": "53Cr", "quadrupole_coupling_size_MHz": 3.67, "highest_NQR_line_MHz": 1.89}, "Cr3": {"Vzz_1e21_V_per_m2": -0.96, "asymmetry": 0.54, "isotope": "53Cr", "quadrupole_coupling_size_MHz": 3.48, "highest_NQR_line_MHz": 1.82}, "Mn1": {"Vzz_1e21_V_per_m2": -1.78, "asymmetry": 0.04, "Vzz_axis": "towards a neighbouring Cr", "isotope": "55Mn", "quadrupole_coupling_size_MHz": 14.2, "highest_NQR_line_MHz": 4.25}, "Mn2": {"Vzz_1e21_V_per_m2": -0.63, "asymmetry": 0.24, "Vzz_axis": "at 31° to its shortest bond (to Mn)", "isotope": "55Mn", "quadrupole_coupling_size_MHz": 5.01, "highest_NQR_line_MHz": 1.49}, "Mn3": {"Vzz_1e21_V_per_m2": -0.58, "asymmetry": 0.0, "Vzz_axis": "at 28° to its shortest bond (to Mn)", "isotope": "55Mn", "quadrupole_coupling_size_MHz": 4.64, "highest_NQR_line_MHz": 1.39}, "Mn4": {"Vzz_1e21_V_per_m2": 2.31, "asymmetry": 0.13, "Vzz_axis": "at 58° to its shortest bond (to Mn)", "isotope": "55Mn", "quadrupole_coupling_size_MHz": 18.4, "highest_NQR_line_MHz": 5.5}}}, "ground_state": {"method": "r²SCAN", "program": "dft", "energy_above_hull_meV_per_atom": 44, "magnetic_order": "ferrimagnetic"}, "notes_on_the_results": {"notes": ["By Löwdin's projections, Mn1's d orbitals hold 5.68 electrons, and dxy + dx²−y² − (dxz + dyz)/2 − dz² is −0.04, with z along the axis of Vzz; Mn2's d orbitals hold 5.69 electrons, and dxy + dx²−y² − (dxz + dyz)/2 − dz² is −0.02, with z along the axis of Vzz; Mn4's d orbitals hold 5.67 electrons, and dxy + dx²−y² − (dxz + dyz)/2 − dz² is +0.06, with z along the axis of Vzz. These counts move charge from anions to cations, so they compare only between sites with like neighbours, and to about 0.03 electron. A positive imbalance makes Vzz more positive, but uneven p orbitals, which aren't counted, often outweigh it.", "At Hf1, Hf2, Cr1, Cr2 and Cr3, a coarser mesh of k-points may change the gradient by up to a quarter, or by 0.04 × 10²¹ V/m² where it is small.", "Where the asymmetry is near 1, Vzz's sign and axis say little.", "The remaining notes are on the crystal's structure and ground state.", "The crystal's relaxation began in space group Amm2 with 12 atoms in the primitive cell, and didn't keep that symmetry.", "Another structure of this formula, one from OQMD in space group Imma, lies 6 meV per atom below the crystal."]}, "run_times": {"this_property": ["r²SCAN single point with electric field gradients, 2 runs (12 atoms, spin-polarised): 3.2 min (480 k-points) and 5.7 min (960 k-points) on 16 vCPUs (Intel Xeon).", "r²SCAN single point (12 atoms, 480 k-points, spin-polarised): 4.9 min on 16 vCPUs (Intel Xeon).", "Together these used 3.7 vCPU-hours."]}}